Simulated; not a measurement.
{"what": "Modifying a surface, as before an etch: added Cl, on bare Si(111), with adatoms and rest atoms (2×2)", "coverage": "16 Cl atoms in the cell, which is 10.4 per nm², or 4/3 for each (1×1) cell of the unreconstructed face", "series": "The coverage changes, through 2, 4, 6, 8, 12, 16, 18 and 24 in the cell.", "method": "Plane-wave PAW DFT in our DFT code, with a smooth cutoff centred on 570 eV, a Γ-centred 3×3 mesh, a dipole correction, and Gaussian smearing of 0.02 eV, extrapolated to zero. Slabs and gases were relaxed in r²SCAN+rVV10. RPBE, rev-vdW-DF2 and HSE06 are single points on the r²SCAN+rVV10 structures and lattice, and of those only rev-vdW-DF2 has dispersion. The cell keeps the untreated lattice, so a modified layer can be strained. Energies have no zero-point, thermal or spin–orbit terms, and none is a barrier. Each slab's energy had a search for lower electronic states, spin-polarised ones included (a lighter one in HSE06). Each gas is the lowest of a few shapes, in each functional's own lowest spin, which needn't be the measured ground state.", "starting_surface": "H₁₂Si₇₅, over 153.5 Å². The slab was cut from the bulk crystal, with 3 bilayers, adatoms on T4 sites and an H-capped back. The lowest bilayer and its H are held. The (2×2) pattern is a model of the real face's larger 7×7 reconstruction.", "search": "Basin hopping with short anneals, on the learned potentials PET-MAD-XS and PET-MAD-S (1.6), which have no spin, tried 10,208 structures, with the added atoms on the surface, in its bonds and beneath it. From the lowest, 400 more were tried on another learned potential. The lowest structures on like materials, at a neighbouring coverage (after a further search) and with other added elements were also tried here, first on a learned potential. The surface's own atoms could move, but none was added or lost. A structure didn't count if a molecule had come off, if two like added atoms had bonded, if one lay among the held atoms, or if it stood over 6 Å above the starting top. DFT calculated 20 of them and relaxed 2, with PET-MAD-S choosing the optimiser's steps. The lowest in this cell needn't be the real surface's form, nor one that it can reach.", "known_errors": "This kind's check against measurements passed for structures, and missed for energies and levels. In r²SCAN+rVV10, 25 bond lengths of adatoms on metals, Si and Ge were off by a mean 1.3% (0.03 Å), and the commonest site was right in all 30 layers, though for I on Ni(100) the lowest structure was a rebuilt one, and not the measured overlayer. It overbound H, O, Cl and I on metals by a mean 12% of the bond to the free atom (0.41 eV in 14 cases, against a mark of 8%), and by 28% in the four with a halogen. On those 14, rev-vdW-DF2 erred by 12% and RPBE by 5%. They take the lowest calculated coverage, which can be below the measured one. In r²SCAN+rVV10, eight changes of a work function, ionisation energy or electron affinity were off by a mean 38% (0.51 eV, against a mark of 25%), and 11 of 12 measured signs were right. The largest error was 87% (2.6 eV), for O on diamond, where the search found a rebuilt layer that the real surface needn't have. No binding energy was checked on a semiconductor. Against nine measured enthalpies of reactions among main-group gases, the bare electronic energies were off by a mean 2% (0.16 eV) in r²SCAN+rVV10, 8% in RPBE, 5% in rev-vdW-DF2 and 2% in HSE06. Against four of tungsten's fluorides, which also lack spin–orbit coupling, r²SCAN+rVV10 overbound by a mean 7% (0.9 eV). Removal energies haven't been checked against measurements, and aren't etch rates. They can jump by several eV between coverages, with how well the hole heals. Of about 1,600 whose remaining atoms another calculation also reached, a fifth were over 10% lower with the rest in its lowest known form. RPBE's removal energies can be far below the others'. In one test each on Si, TiN and HfO₂, relaxing the slabs in RPBE at its own volume raised them by 1, 5 and 19% (up to 0.65 eV), which closed under a fifth of that difference. A second search, twice as hard and from another seed, ended over 0.05 eV a cell above or below the first in 3 of 78 plain overlayers, and in 33 of 76 rebuilt layers. Those 33 differed by a median 3% of the mean reaction energy (0.04 eV), and four by over 10%. On the same structures and one k-point, VASP differed from our DFT code by a mean 0.7% in both 173 reaction energies (0.01 eV) and 100 removal energies (0.03 eV). Lower structures can still have been missed. A rebuilt layer's shift of levels depends on the structure that its search ended in, which all the methods share. In 76 such layers a second search moved it by a mean 22% (0.24 eV) in r²SCAN+rVV10, and by up to 2 eV, with a change of sign. It moved 78 plain overlayers' shifts by a mean 4%, and seven of those by 0.05 to 0.5 eV.", "lowest_structure_in_r²SCAN+rVV10": "Back bonds broken in the cell: 10. Added atoms that lie beneath a neighbour: 0. Atoms other than H, N, O, S and halogens that lie over 1.2 Å from the starting places that they best match: 3 Si (up to 5.6 Å; 1 lifted by over 1.5 Å, and at most 3.3). New bonds among the surface's own atoms: 2 Si–Si.", "reaction_energies_eV (negative is downhill)": [{"reaction": "1/2 Cl₂(g) → Cl(surface)", "mean_from_the_starting_surface": {"r²SCAN+rVV10": -2.51, "RPBE": -2.0, "rev-vdW-DF2": -2.31, "HSE06": -2.32}, "methods_on_its_sign": "they agree", "mean_from_12_to_16_in_the_cell": {"r²SCAN+rVV10": -1.9, "RPBE": -1.37, "rev-vdW-DF2": -1.74, "HSE06": -1.66}}, {"reaction": "Cl(g) → Cl(surface)", "mean_from_the_starting_surface": {"r²SCAN+rVV10": -3.82, "RPBE": -3.29, "rev-vdW-DF2": -3.73, "HSE06": -3.62}, "methods_on_its_sign": "they agree"}, {"reaction": "HCl(g) → Cl(surface) + 1/2 H₂(g)", "mean_from_the_starting_surface": {"r²SCAN+rVV10": -1.55, "RPBE": -1.09, "rev-vdW-DF2": -1.45, "HSE06": -1.34}, "methods_on_its_sign": "they agree"}], "taking_off_an_atom": {"about": "The energy to take one atom of the surface into the gas, alone or with ligands from within 5 Å. PET-MAD-S ranked up to 12 unlike atoms that have enough within that reach, mostly with only their own and the nearest others, and DFT relaxed what the easiest of those left behind. That had no further search, so each value is an upper bound on its reaction's energy in this cell. A lone atom was taken from a modified site. Bonds and moves are net changes, since a like atom can drop into the hole. Only these products were tried.", "from_this_surface": [{"leaves_as": "SiCl₃(g)", "its_unpaired_electrons_in_r²SCAN+rVV10": 1, "energy_eV": {"r²SCAN+rVV10": 2.52, "RPBE": 1.48, "rev-vdW-DF2": 2.49, "HSE06": 2.09}, "methods_on_the_sign": "they agree", "bonds_cut": {"Si–Si": 1}, "its_ligands": "It had 3 of its 3 ligands already.", "atoms_tried": 3, "largest_move_of_the_rest_Å": 0.86}, {"leaves_as": "SiCl₂(g)", "its_unpaired_electrons_in_r²SCAN+rVV10": 0, "energy_eV": {"r²SCAN+rVV10": 1.82, "RPBE": 0.9, "rev-vdW-DF2": 1.5, "HSE06": 1.36}, "methods_on_the_sign": "they agree", "bonds_cut": {"Si–Si": 1, "Si–Cl": 1}, "net_bonds_gained_by_the_rest": {"Si–Cl": 1}, "its_ligands": "It had 2 of its 2 ligands already.", "atoms_tried": 3, "largest_move_of_the_rest_Å": 2.17}, {"leaves_as": "SiCl₄(g)", "its_unpaired_electrons_in_r²SCAN+rVV10": 0, "energy_eV": {"r²SCAN+rVV10": 1.4, "RPBE": -0.6, "rev-vdW-DF2": 1.27, "HSE06": 0.47}, "methods_on_the_sign": "they disagree, though the two with dispersion agree", "bonds_cut": {"Si–Si": 1, "Si–Cl": 3}, "net_bonds_gained_by_the_rest": {"Si–Si": 1, "Si–Cl": 1}, "its_ligands": "It had 3 of its 4 ligands, but by the net change it left 1 of those behind, and took 2 from other atoms.", "atoms_tried": 3, "largest_move_of_the_rest_Å": 2.25}], "from_the_starting_surface": [{"leaves_as": "Si(g)", "its_unpaired_electrons_in_r²SCAN+rVV10": 2, "energy_eV": {"r²SCAN+rVV10": 5.23, "RPBE": 4.85, "rev-vdW-DF2": 5.2, "HSE06": 5.11}, "methods_on_the_sign": "they agree", "bonds_cut": {"Si–Si": 4}, "atoms_tried": 5, "largest_move_of_the_rest_Å": 0.53}]}, "the_modified_layer": {"about": "All in r²SCAN+rVV10, as means over each group. For the surface's own atoms, two numbers are the values before and after the modification. Bonds are judged by distance. A back bond joins two of the starting surface's atoms, other than H and terminal groups, and counts as broken once it's 25% longer or another atom has gone into it. ICOHP (more negative for a stronger covalent bond, and not a bond energy) and the bond order ICOBI come from our DFT code's own, still provisional projection, and compare only between bonds of the same elements. Bader's charges are left out where their basins are in doubt. Löwdin's depend on the projection, and show only trends.", "added_atoms": [{"atoms": "16 Cl, bonded to 1 Si", "height_over_those_Å": 1.6, "Bader_charge_e": -0.75, "Löwdin_charge_e": -0.19, "Cl–Si": {"length_Å": 2.056, "ICOHP_eV": -7.16, "ICOBI": 0.9}}], "lowest_and_highest_added_atom_over_the_starting_top_Å": [0.75, 4.72], "mean_distance_to_the_nearest_like_added_atom_Å": {"Cl": 3.33}, "the_surface's_atoms": [{"atoms": "11 Si, bonded to 1 Cl of the added atoms", "rise_Å": 0.02, "Bader_charge_e": [0.02, 0.7], "change_of_Löwdin_charge_e": 0.37, "back_bonds_an_atom": {"before": 3.7, "kept": 2.8, "broken": 0.9, "new": {"Si": 0.2}}, "kept_back_bonds": {"to": "Si", "length_Å": [2.388, 2.35], "ICOHP_eV": [-5.14, -5.51], "ICOBI": [0.899, 0.898]}}, {"atoms": "1 Si, bonded to 2 Cl of the added atoms", "rise_Å": 1.34, "Bader_charge_e": [0.13, 1.5], "change_of_Löwdin_charge_e": 0.51, "back_bonds_an_atom": {"before": 4.0, "kept": 1.0, "broken": 3.0, "new": {"Si": 1.0}}, "kept_back_bonds": {"to": "Si", "length_Å": [2.471, 2.427], "ICOHP_eV": [-4.28, -5.09], "ICOBI": [0.852, 0.843]}}, {"atoms": "1 lifted Si, bonded to 3 Cl of the added atoms", "rise_Å": 3.28, "Bader_charge_e": [0.13, 2.22], "change_of_Löwdin_charge_e": 0.77, "back_bonds_an_atom": {"before": 4.0, "kept": 0.0, "broken": 4.0, "new": {"Si": 1.0}}}], "broken_back_bonds_in_the_cell": 10}, "levels_eV": {"about": "The edges are the highest filled and lowest empty levels on the mesh, from the vacuum over the top face. The whole slab's are often states of its untreated back, so the upper half's take only levels with a third or more of their weight above about the starting slab's middle, and can jump by 1 eV or more as a level crosses that share. They are a thin slab's, which may be surface states, and aren't the bulk's ionisation energy or electron affinity.", "edges": {"r²SCAN+rVV10": {"before": {"whole_slab": [-5.07, -4.35], "upper_half": [-5.07, -4.35]}, "after": {"whole_slab": [-6.07, -4.88], "upper_half": [-6.07, -4.88]}}, "HSE06": {"before": {"whole_slab": [-5.21, -4.15], "upper_half": [-5.21, -4.15]}, "after": {"whole_slab": [-6.41, -4.79], "upper_half": [-6.41, -4.79]}}}, "rise_of_the_vacuum_level_over_the_held_atoms'_potential": {"r²SCAN+rVV10": 0.97, "RPBE": 0.95, "rev-vdW-DF2": 0.98, "HSE06": 1.14}}, "other_structures": {"others_that_r²SCAN+rVV10_relaxed_to_within_0.01_to_0.2_eV_a_cell": 0}, "structure": {"about": "Relaxed in r²SCAN+rVV10, in Cartesian Å, and without its 60 deepest atoms.", "cell": [[13.315, 0.0, 0.0], [-6.657, 11.531, 0.0], [0.0, 0.0, 29.0]], "added": ["Cl 6.25 8.54 16.45", "Cl 3.31 9.66 15.39", "Cl 4.03 6.47 15.26", "Cl 8.14 6.25 14.21", "Cl -3.83 9.13 14.11", "Cl 6.35 10.91 13.90", "Cl -1.19 5.83 12.61", "Cl 2.25 11.49 12.60", "Cl 2.22 3.94 12.58", "Cl -0.94 9.70 12.57", "Cl 5.62 1.98 12.57", "Cl -1.07 2.22 12.57", "Cl 2.22 7.73 12.56", "Cl 8.95 3.60 12.54", "Cl 2.46 0.40 12.50", "Cl 5.40 5.75 12.48"], "others": ["Si 4.81 8.33 15.01", "Si 6.03 9.04 13.08", "Si 8.19 7.94 13.07", "Si 8.83 7.69 10.74", "Si 5.54 9.50 10.74", "Si -1.13 5.76 10.55", "Si 2.22 11.52 10.54", "Si -1.11 1.94 10.53", "Si 2.21 3.85 10.52", "Si -1.09 9.61 10.52", "Si 5.56 1.91 10.51", "Si 8.88 3.81 10.50", "Si 2.22 7.68 10.49", "Si 2.24 0.04 10.48", "Si 5.52 5.73 10.41", "Si 4.47 11.47 9.89", "Si 7.75 9.59 9.86", "Si -2.27 7.69 9.85", "Si 7.78 5.78 9.81", "Si 1.09 5.76 9.76", "Si 4.44 7.68 9.73", "Si 1.12 9.61 9.73", "Si -2.21 11.52 9.73", "Si 11.09 3.84 9.73", "Si 1.10 1.94 9.73", "Si 7.77 1.90 9.73", "Si 4.42 3.80 9.72"]}, "run_times": ["r²SCAN+rVV10 relaxation of the starting surface in our DFT code, with other functionals' single points (87 atoms): 509 s on 16 vCPUs (AMD EPYC).", "r²SCAN+rVV10 relaxations of a gas in our DFT code, with other functionals' single points, 8 runs (1 to 5 atoms): 29 to 470 s each on 8 vCPUs (AMD EPYC).", "r²SCAN+rVV10 relaxations with the treatment undone, in our DFT code (87 atoms): 231 s on 16 vCPUs (Intel Xeon 6975P-C).", "r²SCAN+rVV10 relaxations of the surfaces that products leave behind, in our DFT code, with other functionals' single points, 2 runs (86 to 99 atoms): 1,273 to 5,297 s each on 16 vCPUs (AMD EPYC, Intel Xeon).", "HSE06 single points in our DFT code, from r²SCAN+rVV10's states, 2 runs (87 to 103 atoms): 68 to 134 s each on one H100.", "basin hopping on the learned potentials PET-MAD-XS and PET-MAD-S (1.6), 3 runs (103 atoms): 2,268 to 3,776 s each on 16 vCPUs (AMD EPYC, Intel Xeon).", "random changes to structures, with no calculation, 2 runs: 9 to 10 s each on 4 vCPUs (Intel Xeon).", "relaxations with a learned potential, and not DFT, 7 runs (103 atoms): 1 to 31 s each on one shared H100.", "r²SCAN+rVV10 relaxations of a coverage's candidates in our DFT code, with other functionals' single points (103 atoms): 2,156 s on 16 vCPUs (AMD EPYC).", "a look for atoms to remove, on the learned potential PET-MAD-S (1.6): 29 s on 16 vCPUs (Intel Xeon)."]}